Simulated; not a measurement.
{"material": "amorphous B₀.₈Ta₀.₂O₁.₇ on GaN", "family": "amorphous insulators on GaN and silicon carbide", "design": {"channel": "GaN", "host": "B", "guest": "Ta", "share": 0.2, "nitrogen": 0}, "what": "one cell of amorphous B₀.₈Ta₀.₂O₁.₇", "formula": "Ta9B35O75", "method": "Quenched from the melt with the learned potential PET-MAD, which also gave the vibrations, and relaxed with its cell in r²SCAN (our DFT code). The gap with vibrations is from one snapshot, so its difference from the gap at rest is noisy. A gap is at Γ. It passes over one filled level for every 20 anions, and up to as many empty ones that are spread over fewer than ten atoms. The optical permittivity is from r²SCAN in VASP.", "check_against_measurements": {"summary": "Barriers for holes were compared with 18 photoemission values from three groups, mostly of simple oxides on GaN. A change of insulator within one group's values was 0.63 eV off, against 1.03 eV for predicting no change, but among the metal oxides alone it was hardly better than predicting no change. Barriers for electrons failed the same check (1.6 eV off, no better than no change), and oxynitrides, the interface's own dipole and the other properties are unchecked.", "properties": {"barrier for holes": {"bar": "missed, with an error in a change of 0.63 eV, where 0.5 was allowed and predicting no change gives 1.03", "least_change_taken_as_resolved": "0.65 eV"}}, "failed": {"barrier for electrons": "an error in a change of 1.63 eV, against a bar of 0.50 and 1.60 for predicting no change"}}, "known_limit": "Against 12 measured cases on GaN and SiC, ten of this method's conduction edges were within about 0.8 eV, as often high as low. MgO's was about 3 eV too low, and that of an oxide of Al and Ti 1.5 eV too high. So a change in the barrier for electrons between insulators was no better than predicting none.", "caveats": ["By our own rule, a cell is partly crystallised if its cations' strongest Bragg peak is over half a perfect crystal's. Glassy ones have 0.15 to 0.4 of it, and some lie between.", "The hybrid's gaps of these glasses can miss those of real films by about 2 eV either way. Silica's is 9.9 eV against a measured 8.9 (Afanas'ev and Stesmans, 2000), and MgO's barriers on GaN are 2.3 eV for holes and 0.1 for electrons, against a measured 1.2 and 2.8 (Supardan and colleagues, 2019)."], "quench_ps": 14.1, "partly_crystallised": false, "density_g_cm3": 3.035, "optical_permittivity_zz": 2.446, "gap_ev": {"r2scan": 4.531, "hse06": 5.733, "dielectric_dependent_pbe0": 8.122, "dielectric_dependent_pbe0_with_vibrations": 7.486}, "cations": {"B": {"anions_around": 3.029, "median_bond_angstrom": 1.365}, "Ta": {"anions_around": 5.556, "median_bond_angstrom": 1.926}}, "largest_force_left_ev_angstrom": 0.051, "structure_from_learned_potential": {"lattice_angstrom": [[12.008, 0.0, 0.0], [0.0, 12.008, 0.0], [0.0, 0.0, 12.008]], "sites_fractional": [["O", 0.9994, 0.9086, 0.8408], ["B", 0.4884, 0.5478, 0.3628], ["Ta", 0.8532, 0.6413, 0.1177], ["B", 0.195, 0.5718, 0.9956], ["Ta", 0.9603, 0.9208, 0.9913], ["O", 0.1572, 0.7669, 0.7342], ["O", 0.7523, 0.169, 0.5769], ["O", 0.519, 0.8494, 0.7768], ["O", 0.6342, 0.5616, 0.6738], ["B", 0.6671, 0.9272, 0.3071], ["O", 0.5493, 0.5018, 0.8431], ["B", 0.0604, 0.5349, 0.8463], ["O", 0.2329, 0.092, 0.0079], ["O", 0.0016, 0.6418, 0.1775], ["B", 0.2097, 0.4822, 0.3351], ["B", 0.785, 0.3305, 0.9575], ["O", 0.5881, 0.1021, 0.9883], ["B", 0.9233, 0.4492, 0.6107], ["O", 0.44, 0.5858, 0.9794], ["B", 0.3674, 0.6671, 0.0008], ["O", 0.2585, 0.6273, 0.6436], ["O", 0.6945, 0.0324, 0.3481], ["O", 0.2588, 0.6623, 0.0287], ["O", 0.8205, 0.3781, 0.861], ["O", 0.426, 0.2739, 0.2885], ["O", 0.9649, 0.5779, 0.7985], ["B", 0.192, 0.9919, 0.9818], ["O", 0.3896, 0.9249, 0.1299], ["Ta", 0.6363, 0.7364, 0.2496], ["O", 0.9218, 0.9765, 0.4687], ["O", 0.717, 0.6496, 0.5135], ["O", 0.6855, 0.2735, 0.9639], ["B", 0.4336, 0.8237, 0.1097], ["O", 0.8718, 0.045, 0.0219], ["O", 0.439, 0.9986, 0.9161], ["O", 0.8368, 0.3954, 0.6637], ["O", 0.4465, 0.5667, 0.4662], ["O", 0.3146, 0.9245, 0.7036], ["B", 0.3402, 0.0125, 0.4143], ["Ta", 0.1245, 0.9209, 0.7402], ["O", 0.8308, 0.4909, 0.1624], ["O", 0.3864, 0.4065, 0.9081], ["Ta", 0.8657, 0.6544, 0.4461], ["B", 0.1082, 0.3847, 0.7037], ["B", 0.8564, 0.3816, 0.1508], ["O", 0.9141, 0.785, 0.5195], ["B", 0.249, 0.6992, 0.7284], ["B", 0.5415, 0.5259, 0.7312], ["Ta", 0.3328, 0.5102, 0.5627], ["O", 0.4102, 0.182, 0.9789], ["O", 0.365, 0.3482, 0.5388], ["O", 0.2584, 0.2019, 0.635], ["O", 0.2309, 0.4677, 0.0174], ["B", 0.2835, 0.3087, 0.6056], ["O", 0.7402, 0.8897, 0.7908], ["O", 0.0367, 0.9109, 0.6111], ["B", 0.6742, 0.6496, 0.6161], ["B", 0.7502, 0.7805, 0.7639], ["O", 0.4504, 0.4645, 0.296], ["O", 0.6812, 0.7539, 0.6734], ["O", 0.8668, 0.1837, 0.3801], ["O", 0.9053, 0.1302, 0.1958], ["B", 0.9581, 0.8889, 0.5327], ["B", 0.8345, 0.1092, 0.1108], ["O", 0.7194, 0.9525, 0.5566], ["B", 0.3851, 0.9871, 0.2248], ["B", 0.8851, 0.2136, 0.2731], ["O", 0.3469, 0.9437, 0.3228], ["O", 0.3302, 0.7185, 0.8081], ["O", 0.9021, 0.8002, 0.0582], ["O", 0.6837, 0.8946, 0.2009], ["O", 0.137, 0.5296, 0.2613], ["O", 0.5716, 0.6135, 0.3219], ["Ta", 0.626, 0.9371, 0.6776], ["O", 0.0055, 0.6326, 0.3716], ["B", 0.3999, 0.167, 0.3046], ["B", 0.163, 0.1852, 0.699], ["O", 0.3066, 0.9684, 0.5134], ["O", 0.714, 0.2649, 0.7447], ["O", 0.1419, 0.077, 0.7317], ["O", 0.1029, 0.9515, 0.0455], ["O", 0.0308, 0.4271, 0.6245], ["B", 0.3711, 0.9521, 0.605], ["O", 0.0931, 0.2668, 0.7279], ["B", 0.7925, 0.348, 0.7539], ["B", 0.7016, 0.1759, 0.6791], ["O", 0.8931, 0.5252, 0.5292], ["B", 0.0505, 0.6024, 0.2723], ["O", 0.7301, 0.1503, 0.1111], ["B", 0.8829, 0.627, 0.8586], ["O", 0.4838, 0.9582, 0.5997], ["O", 0.4906, 0.7602, 0.1791], ["O", 0.8665, 0.6, 0.9675], ["O", 0.7976, 0.6824, 0.3004], ["B", 0.4562, 0.4963, 0.9092], ["O", 0.2223, 0.3972, 0.6487], ["O", 0.2233, 0.9271, 0.8923], ["B", 0.4792, 0.094, 0.9621], ["O", 0.1163, 0.4481, 0.8061], ["O", 0.4154, 0.0957, 0.2157], ["O", 0.2296, 0.5211, 0.4385], ["O", 0.884, 0.3234, 0.2448], ["Ta", 0.3869, 0.8669, 0.8458], ["O", 0.3629, 0.1238, 0.4042], ["O", 0.4097, 0.7814, 0.0004], ["B", 0.2972, 0.1835, 0.9834], ["O", 0.6386, 0.0877, 0.7183], ["O", 0.8185, 0.7053, 0.8086], ["B", 0.3786, 0.3763, 0.2998], ["O", 0.7025, 0.6874, 0.1122], ["O", 0.4432, 0.5123, 0.6802], ["O", 0.6271, 0.8435, 0.3744], ["B", 0.6653, 0.1773, 0.0208], ["O", 0.8555, 0.3334, 0.0477], ["Ta", 0.7939, 0.0676, 0.4628], ["B", 0.2878, 0.3869, 0.9638], ["O", 0.1016, 0.5946, 0.9366], ["O", 0.2444, 0.2819, 0.9726], ["O", 0.2662, 0.3887, 0.297]]}, "structure_after_r2scan": {"lattice_angstrom": [[12.004, -0.253, 0.046], [-0.253, 12.165, 0.343], [0.046, 0.343, 12.03]], "sites_fractional": [["O", 0.998, 0.9017, 0.8478], ["B", 0.4908, 0.5454, 0.377], ["Ta", 0.8469, 0.6381, 0.1131], ["B", 0.192, 0.5634, 0.9985], ["Ta", 0.9603, 0.9217, 0.9969], ["O", 0.1586, 0.769, 0.7402], ["O", 0.7663, 0.162, 0.5694], ["O", 0.5216, 0.8569, 0.7915], ["O", 0.626, 0.5534, 0.6639], ["B", 0.6855, 0.9223, 0.3046], ["O", 0.5447, 0.5258, 0.8466], ["B", 0.0567, 0.5267, 0.8483], ["O", 0.2383, 0.0899, 0.9993], ["O", 0.9944, 0.6236, 0.1713], ["B", 0.2105, 0.4972, 0.3436], ["B", 0.7788, 0.3318, 0.9458], ["O", 0.5848, 0.0954, 0.9972], ["B", 0.9241, 0.4477, 0.6013], ["O", 0.4396, 0.5966, 0.9882], ["B", 0.3631, 0.6693, 0.0109], ["O", 0.2587, 0.6338, 0.6547], ["O", 0.7134, 0.0262, 0.3415], ["O", 0.2539, 0.6532, 0.0351], ["O", 0.8127, 0.3797, 0.8453], ["O", 0.4001, 0.2784, 0.2745], ["O", 0.9646, 0.5716, 0.7988], ["B", 0.1937, 0.9907, 0.9808], ["O", 0.39, 0.9262, 0.1371], ["Ta", 0.6421, 0.7362, 0.2512], ["O", 0.9333, 0.9788, 0.4677], ["O", 0.7334, 0.6517, 0.5197], ["O", 0.681, 0.2684, 0.9558], ["B", 0.4326, 0.8274, 0.1187], ["O", 0.8784, 0.0455, 0.021], ["O", 0.434, 0.002, 0.9179], ["O", 0.8294, 0.3971, 0.6482], ["O", 0.4374, 0.5752, 0.47], ["O", 0.3187, 0.9276, 0.7093], ["B", 0.3381, 0.0121, 0.4154], ["Ta", 0.1227, 0.9187, 0.746], ["O", 0.8085, 0.4873, 0.1491], ["O", 0.3861, 0.42, 0.9187], ["Ta", 0.8762, 0.6584, 0.4403], ["B", 0.1002, 0.3802, 0.7117], ["B", 0.8438, 0.3837, 0.138], ["O", 0.9271, 0.7861, 0.5122], ["B", 0.2494, 0.7038, 0.737], ["B", 0.5345, 0.5298, 0.7327], ["Ta", 0.323, 0.5192, 0.5725], ["O", 0.4163, 0.1851, 0.9683], ["O", 0.3557, 0.3615, 0.5425], ["O", 0.2477, 0.2082, 0.6371], ["O", 0.224, 0.46, 0.024], ["B", 0.2754, 0.3161, 0.6111], ["O", 0.7438, 0.8722, 0.7833], ["O", 0.0379, 0.9097, 0.6165], ["B", 0.6739, 0.6456, 0.6141], ["B", 0.7468, 0.7674, 0.7532], ["O", 0.4669, 0.4492, 0.3273], ["O", 0.6658, 0.7454, 0.6711], ["O", 0.8824, 0.1825, 0.3692], ["O", 0.9144, 0.1399, 0.184], ["B", 0.9661, 0.889, 0.5319], ["B", 0.8424, 0.1114, 0.1034], ["O", 0.7276, 0.9489, 0.5537], ["B", 0.38, 0.9898, 0.2262], ["B", 0.8911, 0.2172, 0.2603], ["O", 0.35, 0.9438, 0.3292], ["O", 0.3293, 0.7223, 0.8166], ["O", 0.9039, 0.801, 0.0722], ["O", 0.7034, 0.892, 0.1997], ["O", 0.1419, 0.5438, 0.2653], ["O", 0.5736, 0.6127, 0.3296], ["Ta", 0.6294, 0.9271, 0.6732], ["O", 0.0153, 0.6569, 0.3599], ["B", 0.382, 0.1705, 0.2946], ["B", 0.154, 0.1844, 0.704], ["O", 0.3079, 0.9678, 0.5185], ["O", 0.727, 0.2467, 0.7386], ["O", 0.1356, 0.0747, 0.7375], ["O", 0.1037, 0.951, 0.0486], ["O", 0.0278, 0.4244, 0.6284], ["B", 0.3745, 0.9468, 0.607], ["O", 0.0847, 0.261, 0.735], ["B", 0.7914, 0.3422, 0.7416], ["B", 0.7145, 0.1633, 0.6707], ["O", 0.9068, 0.5232, 0.5124], ["B", 0.0524, 0.6092, 0.2679], ["O", 0.7375, 0.1466, 0.1032], ["B", 0.8834, 0.6261, 0.8484], ["O", 0.4871, 0.9433, 0.5966], ["O", 0.4968, 0.7687, 0.1859], ["O", 0.8646, 0.6174, 0.9603], ["O", 0.8012, 0.6782, 0.2975], ["B", 0.4539, 0.5127, 0.9172], ["O", 0.2176, 0.399, 0.6601], ["O", 0.2214, 0.9249, 0.8958], ["B", 0.4786, 0.0948, 0.9609], ["O", 0.1042, 0.4374, 0.8136], ["O", 0.396, 0.1012, 0.2083], ["O", 0.2197, 0.5292, 0.4489], ["O", 0.8766, 0.3254, 0.2315], ["Ta", 0.3862, 0.8705, 0.8531], ["O", 0.3526, 0.1237, 0.3984], ["O", 0.4008, 0.7847, 0.0138], ["B", 0.3038, 0.1844, 0.9817], ["O", 0.647, 0.0739, 0.7099], ["O", 0.8181, 0.6884, 0.7794], ["B", 0.3771, 0.3804, 0.3105], ["O", 0.6997, 0.6882, 0.1129], ["O", 0.4345, 0.5112, 0.6876], ["O", 0.6404, 0.8377, 0.3741], ["B", 0.6661, 0.1717, 0.0182], ["O", 0.8474, 0.3435, 0.0345], ["Ta", 0.8074, 0.0654, 0.4576], ["B", 0.2884, 0.388, 0.9746], ["O", 0.1034, 0.5859, 0.9333], ["O", 0.2515, 0.2803, 0.9848], ["O", 0.2702, 0.4118, 0.3068]]}, "run_times": ["r²SCAN and HSE06 on the channel's crystal in our DFT code (4 atoms): 11 s on 16 vCPUs (Intel Xeon).", "melt, quench and vibrations of the glass with PET-MAD, 6 runs (119 atoms): 3,123 to 4,122 s each on 4 vCPUs (AMD EPYC).", "r²SCAN relaxation of the glass in our DFT code, 6 runs (119 atoms): 272 to 992 s each on 16 vCPUs (AMD EPYC, Intel Xeon).", "levels of the glass in our DFT code, once with HSE06 and twice with dielectric-dependent PBE0, 6 runs (119 atoms): 239 to 774 s each on 16 vCPUs (AMD EPYC, Intel Xeon).", "melt and quench of the insulator on the channel with PET-MAD, 10 runs (301 atoms): 1,010 to 2,274 s each on 16 vCPUs (AMD EPYC, Intel Xeon).", "r²SCAN relaxation of the stack in our DFT code, 10 runs (391 atoms): 358 to 926 s each on 16 vCPUs (AMD EPYC, Intel Xeon)."]}